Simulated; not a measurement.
{"material": "amorphous SiO₂/largely crystalline HfO₂ with an oxide layer of 50% Ga and 50% Ti", "family": "dipole layers between amorphous silica and largely crystalline hafnia", "design": {"dopant": "Ga", "codopant": "Ti", "share": 50}, "added_cations_1e14_per_cm2": {"Ga": 3.63, "Ti": 3.63}, "method": "Learned potentials made this structure. NEP89 quenched the two films, and PET-MAD relaxed them, and then, with every mass set to 25 u, melted the middle of the stack at 5000 K, held it at 3200 K for 4.5 ps, cooled it to 1400 K in 9 ps and then to 100 K, and relaxed it. r²SCAN at 500 eV (PAW, Γ point, dipole correction) then relaxed it for up to 12 steps, towards 0.12 eV/Å. Atoms tagged 0 stayed where the potentials put them, and those tagged 2 moved as one body. The undoped stacks' and crystalline oxides' values were calculated beforehand in the DFT code, with the same PAW files. A threshold shift is the vacuum step of a blank, which is the same stack with a layer of HfO₂, less this stack's.", "check_against_measurements": "This method missed its check: for six elements, differences between mean shifts were 0.32 V off, where 0.25 was allowed and predicting no change gives 0.44. That supports a large change's direction, and not its size. The other quantities are unchecked. No measured shift was compared for Ga. Measured with Ti alone, in other stacks: about +0.25 V for 1 nm of its oxide (Maeng et al., Applied Physics Letters 96, 082905, 2010).", "limits": "There is no silicon channel, gate metal or fixed charge, and the layer was put at the interface by hand. The potentials have no explicit long-range electrostatics. PET-MAD's energies favour large dipoles more than r²SCAN's do, so it probably exaggerates differences between layers. The slab's free faces can set its gap. The melt's height is fixed by an assumed volume for each oxide, which the added thickness mostly repeats.", "note": "This is one small glass. Its step scatters from glass to glass by 0.6 to 1.2 V, depending on the layer, so only the mean of many is a prediction. A state's shares are as the DFT code divides it among the atoms, and another division would give other shares.", "zero_of_the_shifts": "The blank only adds HfO₂ to HfO₂, which should shift nothing, yet its vacuum step lies 0.26 ± 0.05 V from that of the stack with no layer, for an unknown cause. So the zero of these shifts is unsure by about that much, and those from the blank were mostly more negative than the measured ones.", "threshold_shift_of_all_cells_V": {"mean": 0.102, "standard_error": 0.063, "cells": 127, "mean_from_the_stack_with_no_layer": 0.364}, "r2SCAN": {"vacuum_step_hafnia_less_silica_eV": -0.77, "slab_gap_eV": 3.299, "highest_filled_state_shares": {"Si": 0.0, "O": 0.95, "Hf": 0.05, "Ti": 0.0, "Ga": 0.0}, "lowest_empty_state_shares": {"Si": 0.02, "O": 0.23, "Hf": 0.04, "Ti": 0.71, "Ga": 0.01}, "threshold_shift_V": -0.192, "largest_force_left_eV_per_angstrom": 0.08, "dopants": {"Ga": {"effective_coordination_number": 4.17, "oxygen_bond_angstrom": 1.88, "share_of_its_oxygens_on_Si": 0.14, "share_of_its_oxygens_on_Hf": 0.79}, "Ti": {"effective_coordination_number": 4.11, "oxygen_bond_angstrom": 1.852, "share_of_its_oxygens_on_Si": 0.47, "share_of_its_oxygens_on_Hf": 0.33}}, "Si_O_Si_bridges": 42, "oxygens_on_one_Si": 11, "O_O_bonds": 0}, "structure_from_the_learned_potentials": {"cell_angstrom": [10.5, 10.5, 29.0], "elements": "Si O Si O O Si Si O Si O O O O Si O Si O O O O Si O Si O O Si Si Si O O O O Si O O Si O O O Si O O O Si O Si O O O O O O O Si Si O O O O O O O Si Si Si O Si O O Si O O Hf Hf Hf Hf Hf O O O Hf Hf O Hf Hf O O O O O O Hf O O O O O O Hf Hf O Hf O O O O O O Hf O O O Hf O Hf O Hf Hf O O O O O Hf O Hf O O O O O Hf Hf O Hf Hf O O O O O O O O O O O O Ti O Ti O Ga Ga O Ga O Ga Ti O O O O O O Ti", "tags": "1111001010010000000001011110000101010010101000101011001100011111111100112221222221112211211212121111121211121212221211212212121212211221211121221111111111111111111111", "positions_angstrom": [[7.535, 4.912, 9.227], [5.975, 1.719, 11.723], [9.963, 10.387, 12.27], [0.678, 0.572, 13.069], [0.617, 8.298, 5.94], [5.634, 7.336, 8.62], [6.166, 3.478, 11.782], [6.863, 6.361, 9.07], [8.762, 7.485, 13.083], [8.092, 10.269, 8.016], [0.619, 5.64, 6.075], [4.734, 7.864, 9.855], [3.835, 1.949, 5.449], [0.667, 4.243, 6.905], [4.625, 6.351, 7.794], [8.202, 0.136, 6.421], [4.425, 3.103, 7.691], [7.179, 9.641, 5.609], [0.771, 4.534, 8.504], [8.822, 2.155, 8.65], [4.677, 1.736, 8.529], [7.039, 3.989, 10.507], [8.435, 2.931, 7.283], [2.125, 8.817, 10.153], [6.864, 3.625, 13.224], [3.119, 4.559, 11.469], [4.225, 1.201, 11.31], [1.352, 7.004, 6.535], [7.817, 1.752, 6.298], [5.42, 7.312, 5.448], [9.778, 3.491, 6.583], [9.894, 8.124, 9.66], [3.579, 0.453, 6.092], [6.401, 9.705, 12.448], [2.006, 3.444, 6.473], [3.68, 8.763, 10.714], [9.753, 10.49, 5.941], [1.272, 7.04, 8.169], [3.879, 8.321, 12.27], [5.799, 8.831, 6.014], [4.336, 10.246, 10.644], [2.869, 7.014, 5.987], [3.382, 1.339, 12.614], [7.788, 0.97, 9.064], [6.238, 1.427, 8.853], [0.658, 9.84, 6.437], [9.036, 5.432, 9.481], [2.009, 0.063, 5.882], [0.64, 6.164, 10.628], [0.725, 9.852, 8.046], [7.759, 0.216, 10.447], [8.612, 0.804, 12.623], [3.978, 0.544, 7.67], [3.627, 3.347, 6.295], [9.629, 6.673, 10.346], [0.012, 10.324, 10.709], [5.976, 8.555, 7.607], [4.214, 4.76, 5.696], [7.401, 4.099, 7.806], [2.12, 3.351, 11.732], [9.53, 8.888, 12.784], [3.985, 2.081, 9.968], [6.758, 3.213, 14.852], [1.485, 5.762, 9.3], [7.193, 0.46, 11.922], [4.707, 4.093, 11.633], [0.601, 9.255, 9.595], [8.664, 6.754, 11.644], [4.566, 9.791, 5.531], [4.319, 6.324, 6.191], [3.691, 0.592, 16.275], [2.891, 5.289, 9.993], [6.97, 4.661, 22.02], [9.557, 2.908, 23.119], [4.306, 9.91, 23.112], [0.259, 5.961, 19.4], [9.559, 9.908, 23.116], [8.41, 1.161, 23.544], [5.56, 6.409, 21.536], [2.839, 6.41, 21.731], [1.723, 4.661, 22.023], [5.288, 6.066, 19.458], [1.685, 4.614, 19.898], [5.842, 2.902, 19.322], [9.556, 6.407, 23.118], [5.601, 4.664, 23.495], [3.358, 4.268, 15.171], [4.375, 2.907, 17.7], [0.35, 8.163, 23.485], [2.014, 1.795, 14.983], [8.815, 6.487, 19.026], [1.723, 8.161, 22.015], [9.636, 6.547, 14.104], [8.409, 4.661, 23.547], [1.484, 10.078, 17.73], [0.35, 4.656, 23.493], [7.059, 4.681, 15.589], [6.511, 8.452, 16.606], [7.827, 8.06, 18.203], [0.346, 10.189, 19.353], [1.512, 1.286, 19.894], [6.972, 8.156, 22.017], [6.464, 8.21, 19.724], [2.836, 2.913, 21.735], [4.274, 1.39, 19.661], [7.308, 3.092, 17.872], [6.455, 0.349, 17.572], [0.312, 2.903, 21.537], [2.778, 2.896, 19.25], [8.091, 6.407, 21.725], [6.45, 6.125, 17.717], [5.557, 2.919, 21.536], [6.973, 1.161, 22.017], [2.836, 9.911, 21.724], [5.454, 10.297, 19.465], [5.599, 1.162, 23.484], [1.747, 10.35, 15.786], [2.578, 8.183, 18.034], [8.41, 8.154, 23.544], [2.353, 8.356, 15.99], [8.085, 2.912, 21.73], [3.16, 8.164, 23.542], [6.863, 1.188, 19.946], [4.307, 2.912, 23.121], [8.657, 6.93, 16.502], [1.72, 1.16, 22.017], [4.965, 9.523, 14.686], [3.16, 1.159, 23.543], [4.328, 4.307, 19.701], [0.308, 9.912, 21.531], [5.6, 8.161, 23.488], [6.627, 6.703, 15.614], [0.149, 7.465, 15.849], [3.159, 4.664, 23.552], [4.308, 6.411, 23.121], [8.202, 4.896, 17.682], [5.559, 9.906, 21.528], [9.144, 9.385, 18.716], [1.842, 2.88, 17.485], [0.823, 6.9, 17.704], [0.315, 6.406, 21.538], [4.86, 6.798, 14.621], [0.35, 1.156, 23.491], [8.082, 9.908, 21.735], [2.974, 5.636, 12.689], [3.664, 6.682, 18.587], [1.341, 6.013, 15.009], [4.292, 9.309, 18.126], [1.605, 2.189, 13.186], [0.296, 3.405, 13.574], [3.154, 5.816, 14.466], [7.264, 7.559, 13.784], [7.898, 1.487, 17.069], [10.439, 4.789, 14.594], [6.858, 4.656, 19.856], [0.038, 3.014, 17.43], [9.731, 4.276, 16.232], [5.187, 9.92, 16.492], [3.702, 2.504, 16.05], [9.874, 4.26, 18.717], [1.416, 8.374, 19.793], [9.677, 1.397, 17.616], [0.022, 9.347, 15.435], [7.794, 2.072, 15.317], [5.28, 2.6, 15.128], [5.346, 8.483, 13.397]]}, "structure_after_r2SCAN": {"cell_angstrom": [10.5, 10.5, 29.0], "elements": "Si O Si O O Si Si O Si O O O O Si O Si O O O O Si O Si O O Si Si Si O O O O Si O O Si O O O Si O O O Si O Si O O O O O O O Si Si O O O O O O O Si Si Si O Si O O Si O O Hf Hf Hf Hf Hf O O O Hf Hf O Hf Hf O O O O O O Hf O O O O O O Hf Hf O Hf O O O O O O Hf O O O Hf O Hf O Hf Hf O O O O O Hf O Hf O O O O O Hf Hf O Hf Hf O O O O O O O O O O O O Ti O Ti O Ga Ga O Ga O Ga Ti O O O O O O Ti", "tags": "1111001010010000000001011110000101010010101000101011001100011111111100112221222221112211211212121111121211121212221211212212121212211221211121221111111111111111111111", "positions_angstrom": [[7.618, 4.964, 9.183], [6.077, 1.889, 11.701], [10.088, 10.603, 12.255], [0.792, 0.777, 13.106], [0.617, 8.298, 5.94], [5.634, 7.336, 8.62], [6.293, 3.632, 11.734], [6.863, 6.361, 9.07], [8.828, 7.704, 12.974], [8.092, 10.269, 8.016], [0.619, 5.64, 6.075], [4.774, 7.917, 9.865], [3.835, 1.949, 5.449], [0.667, 4.243, 6.905], [4.625, 6.351, 7.794], [8.202, 0.136, 6.421], [4.425, 3.103, 7.691], [7.179, 9.641, 5.609], [0.771, 4.534, 8.504], [8.822, 2.155, 8.65], [4.677, 1.736, 8.529], [7.21, 4.042, 10.467], [8.435, 2.931, 7.283], [2.209, 8.934, 10.122], [7.035, 3.87, 13.131], [3.273, 4.745, 11.368], [4.308, 1.306, 11.306], [1.352, 7.004, 6.535], [7.817, 1.752, 6.298], [5.42, 7.312, 5.448], [9.778, 3.491, 6.583], [9.992, 8.244, 9.715], [3.579, 0.453, 6.092], [6.493, 9.95, 12.482], [2.006, 3.444, 6.473], [3.753, 8.885, 10.692], [9.753, 10.49, 5.941], [1.272, 7.04, 8.169], [3.893, 8.519, 12.269], [5.799, 8.831, 6.014], [4.455, 10.352, 10.622], [2.869, 7.014, 5.987], [3.463, 1.473, 12.601], [7.788, 0.97, 9.064], [6.238, 1.427, 8.853], [0.658, 9.84, 6.437], [9.093, 5.586, 9.364], [2.009, 0.063, 5.882], [0.674, 6.186, 10.612], [0.725, 9.852, 8.046], [7.836, 0.272, 10.465], [8.745, 1.05, 12.569], [3.978, 0.544, 7.67], [3.627, 3.347, 6.295], [9.692, 6.767, 10.308], [0.154, 10.506, 10.701], [5.976, 8.555, 7.607], [4.214, 4.76, 5.696], [7.401, 4.099, 7.806], [2.271, 3.548, 11.668], [9.611, 9.101, 12.699], [4.013, 2.15, 9.958], [6.964, 3.595, 14.783], [1.498, 5.774, 9.274], [7.311, 0.66, 11.925], [4.849, 4.264, 11.517], [0.679, 9.372, 9.62], [8.704, 6.897, 11.578], [4.566, 9.791, 5.531], [4.319, 6.324, 6.191], [3.854, 1.081, 16.115], [2.958, 5.379, 9.875], [7.195, 5.332, 21.812], [9.782, 3.578, 22.911], [4.532, 10.581, 22.904], [0.443, 6.616, 19.247], [9.784, 10.578, 22.908], [8.635, 1.832, 23.336], [5.786, 7.079, 21.328], [3.064, 7.08, 21.524], [1.948, 5.331, 21.815], [5.469, 6.708, 19.274], [1.9, 5.283, 19.692], [6.037, 3.53, 19.152], [9.781, 7.077, 22.91], [5.826, 5.334, 23.287], [3.523, 4.647, 14.961], [4.581, 3.483, 17.539], [0.575, 8.833, 23.277], [2.144, 2.252, 14.859], [9.004, 7.121, 18.852], [1.948, 8.832, 21.807], [9.749, 6.821, 13.986], [8.634, 5.331, 23.339], [1.628, 10.651, 17.461], [0.575, 5.327, 23.285], [7.223, 5.1, 15.438], [6.656, 8.942, 16.386], [8.011, 8.668, 17.989], [0.512, 10.89, 19.087], [1.731, 1.937, 19.676], [7.197, 8.826, 21.809], [6.665, 8.836, 19.516], [3.061, 3.583, 21.527], [4.477, 2.029, 19.514], [7.529, 3.625, 17.739], [6.668, 0.819, 17.419], [0.537, 3.573, 21.329], [2.991, 3.547, 19.073], [8.316, 7.077, 21.517], [6.614, 6.65, 17.562], [5.782, 3.589, 21.328], [7.198, 1.831, 21.809], [3.061, 10.582, 21.516], [5.63, 10.924, 19.281], [5.824, 1.833, 23.276], [1.859, 10.754, 15.492], [2.729, 8.767, 17.832], [8.635, 8.824, 23.336], [2.509, 8.838, 15.778], [8.311, 3.583, 21.522], [3.385, 8.835, 23.334], [7.064, 1.816, 19.735], [4.532, 3.583, 22.914], [8.801, 7.393, 16.347], [1.946, 1.831, 21.81], [4.928, 9.876, 14.584], [3.385, 1.83, 23.335], [4.536, 4.956, 19.515], [0.534, 10.582, 21.323], [5.826, 8.832, 23.28], [6.751, 7.093, 15.516], [0.281, 7.86, 15.67], [3.384, 5.334, 23.344], [4.533, 7.082, 22.913], [8.396, 5.457, 17.613], [5.784, 10.577, 21.321], [9.339, 9.967, 18.496], [2.045, 3.5, 17.317], [1.0, 7.454, 17.513], [0.541, 7.076, 21.33], [4.968, 7.154, 14.544], [0.575, 1.826, 23.283], [8.308, 10.578, 21.527], [3.142, 5.901, 12.498], [3.866, 7.302, 18.366], [1.5, 6.39, 14.836], [4.441, 9.902, 17.989], [1.674, 2.49, 13.106], [0.377, 3.727, 13.449], [3.288, 6.18, 14.275], [7.347, 7.822, 13.66], [8.125, 1.984, 17.046], [10.59, 5.132, 14.479], [7.085, 5.29, 19.651], [0.241, 3.581, 17.407], [9.911, 4.739, 16.151], [5.356, 10.4, 16.336], [3.878, 2.943, 15.936], [10.065, 4.87, 18.635], [1.603, 9.006, 19.576], [9.892, 1.957, 17.706], [0.114, 9.745, 15.324], [8.036, 2.497, 15.271], [5.486, 2.991, 15.046], [5.362, 8.771, 13.372]]}, "run_times": ["melt and quench of 2 cells with the learned potential PET-MAD, 64 runs (166 atoms): 3,446 to 5,649 s each on 4 vCPUs (AMD EPYC).", "r²SCAN relaxation, 128 runs (166 atoms): 92 to 744 s each on 16 vCPUs (AMD EPYC, Intel Xeon).", "HSE06 single point, 4 runs (166 atoms): 446 to 1,304 s each on 16 vCPUs (AMD EPYC, Intel Xeon)."]}